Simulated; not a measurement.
{"material": "amorphous Ga₀.₇Zr₀.₃O₁.₆₅ on GaN", "family": "amorphous insulators on GaN and silicon carbide", "design": {"channel": "GaN", "host": "Ga", "guest": "Zr", "share": 0.3, "nitrogen": 0}, "what": "one cell of amorphous Ga₀.₇Zr₀.₃O₁.₆₅", "formula": "Ga30Zr13O71", "method": "Quenched from the melt with the learned potential PET-MAD, which also gave the vibrations, and relaxed with its cell in r²SCAN (our DFT code). The gap with vibrations is from one snapshot, so its difference from the gap at rest is noisy. A gap is at Γ. It passes over one filled level for every 20 anions, and up to as many empty ones that are spread over fewer than ten atoms. The optical permittivity is from r²SCAN in VASP.", "check_against_measurements": {"summary": "Barriers for holes were compared with 18 photoemission values from three groups, mostly of simple oxides on GaN. A change of insulator within one group's values was 0.63 eV off, against 1.03 eV for predicting no change, but among the metal oxides alone it was hardly better than predicting no change. Barriers for electrons failed the same check (1.6 eV off, no better than no change), and oxynitrides, the interface's own dipole and the other properties are unchecked.", "properties": {"barrier for holes": {"bar": "missed, with an error in a change of 0.63 eV, where 0.5 was allowed and predicting no change gives 1.03", "least_change_taken_as_resolved": "0.65 eV"}}, "failed": {"barrier for electrons": "an error in a change of 1.63 eV, against a bar of 0.50 and 1.60 for predicting no change"}}, "known_limit": "Against 12 measured cases on GaN and SiC, ten of this method's conduction edges were within about 0.8 eV, as often high as low. MgO's was about 3 eV too low, and that of an oxide of Al and Ti 1.5 eV too high. So a change in the barrier for electrons between insulators was no better than predicting none.", "caveats": ["By our own rule, a cell is partly crystallised if its cations' strongest Bragg peak is over half a perfect crystal's. Glassy ones have 0.15 to 0.4 of it, and some lie between.", "The hybrid's gaps of these glasses can miss those of real films by about 2 eV either way. Silica's is 9.9 eV against a measured 8.9 (Afanas'ev and Stesmans, 2000), and MgO's barriers on GaN are 2.3 eV for holes and 0.1 for electrons, against a measured 1.2 and 2.8 (Supardan and colleagues, 2019)."], "quench_ps": 14.1, "partly_crystallised": false, "density_g_cm3": 5.193, "optical_permittivity_zz": 3.868, "gap_ev": {"r2scan": 3.361, "hse06": 4.468, "dielectric_dependent_pbe0": 5.295, "dielectric_dependent_pbe0_with_vibrations": 5.131}, "cations": {"Ga": {"anions_around": 4.533, "median_bond_angstrom": 1.878}, "Zr": {"anions_around": 6.846, "median_bond_angstrom": 2.136}}, "largest_force_left_ev_angstrom": 0.048, "structure_from_learned_potential": {"lattice_angstrom": [[11.308, 0.0, 0.0], [0.0, 11.308, 0.0], [0.0, 0.0, 11.308]], "sites_fractional": [["Ga", 0.9022, 0.1762, 0.8027], ["O", 0.4994, 0.1475, 0.9434], ["O", 0.2456, 0.6386, 0.9158], ["O", 0.7718, 0.9389, 0.674], ["O", 0.2422, 0.5094, 0.4028], ["O", 0.4269, 0.1055, 0.5515], ["Ga", 0.4619, 0.4096, 0.6639], ["Ga", 0.7552, 0.415, 0.7458], ["O", 0.4764, 0.3813, 0.4986], ["Zr", 0.5274, 0.9491, 0.5566], ["O", 0.0907, 0.2252, 0.2055], ["O", 0.6273, 0.9503, 0.9543], ["Zr", 0.4386, 0.2911, 0.063], ["Zr", 0.3717, 0.3993, 0.3369], ["O", 0.5072, 0.3093, 0.2257], ["O", 0.0788, 0.3464, 0.5156], ["O", 0.5058, 0.2707, 0.7399], ["Zr", 0.2654, 0.6761, 0.4771], ["O", 0.1172, 0.9091, 0.7069], ["O", 0.3557, 0.2204, 0.3596], ["Ga", 0.5728, 0.5404, 0.163], ["Ga", 0.6248, 0.4496, 0.4824], ["O", 0.472, 0.499, 0.0431], ["O", 0.7304, 0.5041, 0.1242], ["Ga", 0.9248, 0.3021, 0.5442], ["Ga", 0.8206, 0.3197, 0.3168], ["O", 0.0674, 0.6003, 0.5144], ["O", 0.248, 0.6765, 0.6591], ["O", 0.4936, 0.5256, 0.3049], ["O", 0.8352, 0.9752, 0.3502], ["O", 0.5455, 0.9911, 0.7382], ["O", 0.8511, 0.3014, 0.1603], ["O", 0.1053, 0.2226, 0.7877], ["O", 0.31, 0.3143, 0.648], ["Ga", 0.1969, 0.1112, 0.1498], ["Ga", 0.8702, 0.8313, 0.2808], ["O", 0.8347, 0.8315, 0.8782], ["O", 0.9164, 0.1678, 0.6391], ["O", 0.6218, 0.3189, 0.9873], ["Ga", 0.0694, 0.4805, 0.4055], ["Ga", 0.9469, 0.5907, 0.6188], ["O", 0.0698, 0.8423, 0.9351], ["Zr", 0.5464, 0.1802, 0.3637], ["O", 0.8786, 0.0701, 0.0987], ["O", 0.3139, 0.0772, 0.7977], ["O", 0.6331, 0.4602, 0.6504], ["Ga", 0.2081, 0.7778, 0.002], ["Ga", 0.1583, 0.3437, 0.8922], ["O", 0.2358, 0.9911, 0.2591], ["O", 0.4338, 0.6312, 0.5245], ["Ga", 0.1558, 0.6149, 0.7761], ["Ga", 0.5243, 0.6831, 0.3762], ["Ga", 0.7707, 0.0399, 0.2125], ["Zr", 0.1513, 0.0167, 0.8515], ["O", 0.8389, 0.712, 0.621], ["Ga", 0.3847, 0.1736, 0.6904], ["O", 0.9552, 0.9212, 0.5498], ["O", 0.6599, 0.705, 0.9537], ["Ga", 0.7851, 0.6082, 0.9921], ["Ga", 0.3831, 0.8944, 0.2495], ["Ga", 0.7042, 0.7198, 0.5366], ["O", 0.0668, 0.3608, 0.0199], ["Ga", 0.9742, 0.208, 0.0785], ["O", 0.2945, 0.388, 0.1747], ["O", 0.3828, 0.8525, 0.5883], ["O", 0.3774, 0.7596, 0.3437], ["O", 0.8818, 0.436, 0.6378], ["O", 0.0927, 0.0767, 0.021], ["O", 0.8763, 0.205, 0.4223], ["O", 0.1758, 0.0762, 0.5093], ["O", 0.4704, 0.8053, 0.8495], ["O", 0.3148, 0.3672, 0.9296], ["O", 0.0655, 0.5087, 0.2393], ["O", 0.2319, 0.7682, 0.1584], ["O", 0.0008, 0.8746, 0.1886], ["O", 0.7942, 0.4775, 0.8926], ["Ga", 0.1539, 0.328, 0.6573], ["O", 0.2743, 0.9169, 0.9435], ["Zr", 0.9296, 0.915, 0.0146], ["Zr", 0.6619, 0.8581, 0.8058], ["Zr", 0.4404, 0.9827, 0.9126], ["O", 0.8842, 0.2499, 0.9448], ["O", 0.6149, 0.8227, 0.4442], ["O", 0.9075, 0.6551, 0.083], ["Zr", 0.8254, 0.0475, 0.5223], ["O", 0.6649, 0.5975, 0.439], ["O", 0.0079, 0.6729, 0.752], ["O", 0.8783, 0.6888, 0.3389], ["O", 0.603, 0.7526, 0.6661], ["O", 0.771, 0.8777, 0.1474], ["O", 0.4562, 0.9022, 0.105], ["O", 0.6529, 0.081, 0.4889], ["Ga", 0.7731, 0.3596, 0.0233], ["Ga", 0.6098, 0.2232, 0.8543], ["O", 0.7455, 0.2492, 0.7677], ["O", 0.899, 0.4516, 0.3715], ["Zr", 0.9377, 0.8512, 0.7251], ["O", 0.9542, 0.0213, 0.8417], ["Ga", 0.3095, 0.0816, 0.4272], ["O", 0.3332, 0.1523, 0.0842], ["Ga", 0.3714, 0.5222, 0.9213], ["Ga", 0.1411, 0.8514, 0.2616], ["Zr", 0.427, 0.7149, 0.6983], ["Ga", 0.1362, 0.3838, 0.1628], ["O", 0.6352, 0.1116, 0.2334], ["O", 0.4248, 0.5359, 0.7666], ["O", 0.6762, 0.324, 0.3922], ["O", 0.1548, 0.8209, 0.423], ["Ga", 0.1176, 0.9341, 0.5408], ["O", 0.1324, 0.4531, 0.7678], ["O", 0.587, 0.7013, 0.2111], ["Zr", 0.6125, 0.8185, 0.082], ["Ga", 0.9063, 0.573, 0.2285], ["O", 0.4458, 0.9991, 0.3658]]}, "structure_after_r2scan": {"lattice_angstrom": [[12.047, 0.06, -0.164], [0.06, 10.712, -0.486], [-0.164, -0.486, 10.962]], "sites_fractional": [["Ga", 0.8873, 0.1761, 0.7943], ["O", 0.473, 0.1578, 0.9403], ["O", 0.233, 0.6285, 0.8995], ["O", 0.7766, 0.9437, 0.6751], ["O", 0.2408, 0.5151, 0.4118], ["O", 0.4232, 0.0844, 0.5702], ["Ga", 0.468, 0.3886, 0.6522], ["Ga", 0.7452, 0.4027, 0.7375], ["O", 0.4925, 0.3399, 0.4796], ["Zr", 0.5461, 0.9448, 0.5707], ["O", 0.0958, 0.2641, 0.216], ["O", 0.6093, 0.9716, 0.9694], ["Zr", 0.4153, 0.293, 0.059], ["Zr", 0.3783, 0.4136, 0.3502], ["O", 0.478, 0.2698, 0.2312], ["O", 0.0813, 0.3204, 0.5033], ["O", 0.5058, 0.2678, 0.7521], ["Zr", 0.2879, 0.6986, 0.4746], ["O", 0.115, 0.9008, 0.7151], ["O", 0.2946, 0.2379, 0.3609], ["Ga", 0.5608, 0.5568, 0.1347], ["Ga", 0.6256, 0.4352, 0.4732], ["O", 0.4627, 0.4887, 0.019], ["O", 0.7038, 0.5116, 0.104], ["Ga", 0.9311, 0.3016, 0.5238], ["Ga", 0.8209, 0.3166, 0.3078], ["O", 0.0644, 0.5885, 0.5503], ["O", 0.2659, 0.6814, 0.6557], ["O", 0.4932, 0.519, 0.2761], ["O", 0.8267, 0.9302, 0.3633], ["O", 0.5777, 0.0207, 0.751], ["O", 0.8693, 0.3733, 0.1641], ["O", 0.1214, 0.2039, 0.7834], ["O", 0.3176, 0.3006, 0.6399], ["Ga", 0.2234, 0.1647, 0.2142], ["Ga", 0.8783, 0.7979, 0.2412], ["O", 0.8358, 0.8477, 0.8811], ["O", 0.9162, 0.1737, 0.6266], ["O", 0.648, 0.2699, 0.9954], ["Ga", 0.0868, 0.4707, 0.4239], ["Ga", 0.9334, 0.5776, 0.629], ["O", 0.0607, 0.8445, 0.9436], ["Zr", 0.5584, 0.1576, 0.3491], ["O", 0.8851, 0.1143, 0.1318], ["O", 0.3108, 0.0595, 0.8033], ["O", 0.6269, 0.4488, 0.643], ["Ga", 0.1943, 0.7731, 0.995], ["Ga", 0.1502, 0.3553, 0.8784], ["O", 0.2345, 0.0059, 0.2831], ["O", 0.439, 0.5962, 0.4986], ["Ga", 0.1498, 0.6073, 0.7277], ["Ga", 0.5291, 0.679, 0.3697], ["Ga", 0.8077, 0.0483, 0.2503], ["Zr", 0.1502, 0.0258, 0.8628], ["O", 0.835, 0.7073, 0.611], ["Ga", 0.3827, 0.1675, 0.7178], ["O", 0.9617, 0.9254, 0.5574], ["O", 0.6631, 0.738, 0.9675], ["Ga", 0.7693, 0.6239, 0.0033], ["Ga", 0.3651, 0.8901, 0.241], ["Ga", 0.751, 0.7131, 0.4694], ["O", 0.0755, 0.3852, 0.0187], ["Ga", 0.9906, 0.2346, 0.0785], ["O", 0.296, 0.4064, 0.1793], ["O", 0.4017, 0.8353, 0.5751], ["O", 0.3866, 0.7595, 0.3379], ["O", 0.8687, 0.4244, 0.6412], ["O", 0.0713, 0.0868, 0.0239], ["O", 0.8643, 0.177, 0.3905], ["O", 0.1873, 0.0937, 0.5425], ["O", 0.4599, 0.8145, 0.8493], ["O", 0.2999, 0.3606, 0.9184], ["O", 0.062, 0.5285, 0.2649], ["O", 0.2315, 0.7795, 0.1602], ["O", 0.0034, 0.8834, 0.1987], ["O", 0.7827, 0.4862, 0.8867], ["Ga", 0.1671, 0.2716, 0.6335], ["O", 0.2616, 0.9149, 0.955], ["Zr", 0.9388, 0.9486, 0.0182], ["Zr", 0.6695, 0.8668, 0.8216], ["Zr", 0.4178, 0.9811, 0.9401], ["O", 0.8944, 0.2662, 0.9437], ["O", 0.6248, 0.8153, 0.4422], ["O", 0.8903, 0.6528, 0.1116], ["Zr", 0.8189, 0.0336, 0.5299], ["O", 0.6627, 0.5802, 0.4196], ["O", 0.006, 0.671, 0.7611], ["O", 0.8584, 0.6762, 0.3453], ["O", 0.6001, 0.7739, 0.6709], ["O", 0.7976, 0.8918, 0.1294], ["O", 0.4505, 0.9143, 0.1119], ["O", 0.6495, 0.0775, 0.4947], ["Ga", 0.77, 0.3635, 0.0109], ["Ga", 0.6073, 0.1835, 0.8483], ["O", 0.7393, 0.2319, 0.7613], ["O", 0.9104, 0.4295, 0.4032], ["Zr", 0.9385, 0.8493, 0.7281], ["O", 0.9544, 0.0279, 0.8336], ["Ga", 0.3149, 0.0965, 0.4459], ["O", 0.3044, 0.1537, 0.0768], ["Ga", 0.3556, 0.5175, 0.9016], ["Ga", 0.1382, 0.8673, 0.2678], ["Zr", 0.4449, 0.7063, 0.6959], ["Ga", 0.1475, 0.4196, 0.1657], ["O", 0.6525, 0.0543, 0.2314], ["O", 0.4277, 0.5286, 0.756], ["O", 0.6804, 0.3117, 0.3622], ["O", 0.162, 0.8298, 0.4298], ["Ga", 0.1126, 0.9483, 0.5568], ["O", 0.1343, 0.4367, 0.7385], ["O", 0.5821, 0.7206, 0.2025], ["Zr", 0.6215, 0.8753, 0.116], ["Ga", 0.9079, 0.54, 0.236], ["O", 0.4418, 0.0188, 0.3508]]}, "run_times": ["r²SCAN and HSE06 on the channel's crystal in our DFT code (4 atoms): 11 s on 16 vCPUs (Intel Xeon).", "melt, quench and vibrations of the glass with PET-MAD, 6 runs (114 atoms): 2,698 to 2,878 s each on 4 vCPUs (AMD EPYC).", "r²SCAN relaxation of the glass in our DFT code, 6 runs (114 atoms): 90 to 799 s each on 16 vCPUs (AMD EPYC, Intel Xeon).", "levels of the glass in our DFT code, once with HSE06 and twice with dielectric-dependent PBE0, 6 runs (114 atoms): 331 to 737 s each on 16 vCPUs (AMD EPYC, Intel Xeon).", "melt and quench of the insulator on the channel with PET-MAD, 10 runs (299 atoms): 1,353 to 1,959 s each on 16 vCPUs (AMD EPYC).", "r²SCAN relaxation of the stack in our DFT code, 10 runs (389 atoms): 362 to 1,018 s each on 16 vCPUs (Intel Xeon)."]}